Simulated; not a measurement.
{"series": "W(110) | about 45 O atoms per nm² | another conductor", "what_changes": "that conductor, and with it the match of the lattices", "about": "These values are gathered from the members' own records, and the series may have further members that aren't given here. A pair of members is compared in the methods that have both. The methods disagree on it if two put it in opposite orders, each by more than any stated margin, and it's otherwise too close to tell if one is within that margin. Signs are counted likewise. A percentage is null where the mean size is within the margin. Agreement between methods doesn't show that they're right.", "quantities": [{"quantity": "the specific resistance at 300 K, in fΩ m²", "methods_and_checks": ["Landauer transmission at zero bias between perfect leads, by plane-wave DFT, with every method on one structure. The value is 1/G − (1/G₁ + 1/G₂)/2, where G₁ and G₂ are the ballistic conductances of the two leads alone. A join with foreign atoms is in the lowest form that was found with the conductors' faces free to rearrange, and not as a process would leave it. Leads of one conductor are aligned or twinned, so their clean join has no ordinary grain boundary and little or no resistance, whereas two conductors' has its own. Its values can differ twofold between nearly tied forms, or between repeats. This method missed its lab check. On sharp joins of 27 pairs of elemental metals, the main method differed from the resistances measured in cold, mostly sputtered multilayers by a factor of 1.8 on average, with 16 too high, and several off by over threefold. A magnet counted by a quarter of the sum of its two spins' resistances. Without the 4 pairs that mix most in those samples the mean factor was 1.6. Where two pairs' measurements differ by over 75%, it ordered them rightly 83% of the time. Through a layer of h-BN it was many orders of magnitude under the one measurement, whose transferred sheet may not have been in clean contact. We found no usable measurement for a conducting liner, a residue or a compound's join."], "members": [{"member": "Mo(110)", "note": "It has 44.3 per nm². 8:8 cells of Mo:W, with their closest rows 0° apart and strains of up to 0.3%. From the bottom up, the repeat's layers of atoms around the O are 8 Mo / 8 Mo / 1 O / 7 Mo / 8 O / 3 Mo / 8 O + 1 Mo (over 0.8 Å) / 2 Mo / 8 O / 8 W / 8 W, with 2.2, 1.4, 0.9, 1.3, 1.4, 1.1, 1.1, 1.6, 1.3 and 2.2 Å between their mean heights. One plane there is crossed by no bond of under 3.15 Å between the leads' atoms. r²SCAN's resistance is with spin, and with moments of up to 1.4 μB at or near the join. Without spin the same structure has 7.29 fΩ m² (70% less). PBEsol and LDA kept moments too, so the value without spin needn't be the truer one. In PBEsol and LDA: some or all of the moments that the run started with faded. In LDA: the program warned of changed order. The largest moment between the leads is 1.4 μB in r²SCAN, 0.9 μB in PBEsol and 0.2 μB in LDA. Other forms, in r²SCAN: 34.3 (0.01 J/m² higher) and 27.1 (0.14 J/m² higher).", "r²SCAN": 24.6, "PBEsol": 6.7, "LDA": 6.13}, {"member": "W(110)", "note": "It has 45.8 per nm². From the bottom up, the repeat's layers of atoms around the O are 8 W / 8 W / 8 O / 4 O + 1 W (over 1.1 Å) / 1 W / 6 O + 2 W (over 1.1 Å) / 8 O / 8 W / 8 W, with 2.2, 1.2, 2.4, 1.1, 1.0, 2.3, 1.3 and 2.2 Å between their mean heights. One plane there is crossed by no bond of under 3.16 Å between the leads' atoms. In r²SCAN and LAK: under 1% of the channels pass, so this is tunnelling, for which the method gives only trends and orders of magnitude. Other forms, in r²SCAN: 3.86e+03 (0.12 J/m² higher) and 13.9 (0.13 J/m² higher).", "r²SCAN": 150.0, "PBEsol": 70.7, "LAK": 237.0, "PBEsol+SOC": 79.3}], "agreement": {"margin": 0.02, "all methods": {"on_each_member's_sign": {"agree": 2, "disagree": 0}, "on_each_pair's_order": {"agree": 1, "disagree": 0}}, "PBEsol against r²SCAN": {"on_each_member's_sign": {"agree": 2, "disagree": 0}, "on_each_pair's_order": {"agree": 1, "disagree": 0}, "mean_difference": -48.6, "mean_absolute_difference_as_percent_of_the_mean_size": 55.7, "mean_absolute_difference_in_changes_between_members_as_percent_of_their_mean_size": 49.0}}}, {"quantity": "the least work of separation that was found, with the foreign atoms free to take either face, in J/m²", "methods_and_checks": ["Plane-wave DFT, at 0 K, with the other methods as single points. A join with foreign atoms is in the lowest form that was found with the conductors' faces free to rearrange, and not as a process would leave it. Leads of one conductor are aligned or twinned, so their clean join has no ordinary grain boundary and little or no resistance, whereas two conductors' has its own. Its values can differ twofold between nearly tied forms, or between repeats. The work of separation is the least that was found for a cut at the join, with the foreign atoms free to take any place on either face, so a fast crack may need more. The leads' atoms only relax after each such move, though that can rebuild a face. None comes from or goes to the bulk on parting, so the faces keep any vacancies of the join. Works of adhesion missed our lab check, on 12 similar pairs, nearly all with Cu. Clean cells at 0 K differed from the measurements, most of which were made hot, by 99% of their size on average (10 too high)."], "members": [{"member": "Mo(110)", "note": "It has 44.3 per nm². 8:8 cells of Mo:W, with their closest rows 0° apart and strains of up to 0.3%. From the bottom up, the repeat's layers of atoms around the O are 8 Mo / 8 Mo / 1 O / 7 Mo / 8 O / 3 Mo / 8 O + 1 Mo (over 0.8 Å) / 2 Mo / 8 O / 8 W / 8 W, with 2.2, 1.4, 0.9, 1.3, 1.4, 1.1, 1.1, 1.6, 1.3 and 2.2 Å between their mean heights. One plane there is crossed by no bond of under 3.15 Å between the leads' atoms. On parting, 1 Mo of the leads moved by over 1 Å (up to 1.7), and the work includes whatever that rebuilding gains. A small or negative work, as in RPBE, is unsure, since these methods have no long-range dispersion and only r²SCAN relaxed the gap. A negative one can mean that the rearranged halves lie lower, or that the faces repel at that gap in that method.", "r²SCAN": 0.74, "PBEsol": 0.49, "RPBE": -0.01}, {"member": "W(110)", "note": "It has 45.8 per nm². From the bottom up, the repeat's layers of atoms around the O are 8 W / 8 W / 8 O / 4 O + 1 W (over 1.1 Å) / 1 W / 6 O + 2 W (over 1.1 Å) / 8 O / 8 W / 8 W, with 2.2, 1.2, 2.4, 1.1, 1.0, 2.3, 1.3 and 2.2 Å between their mean heights. One plane there is crossed by no bond of under 3.16 Å between the leads' atoms. On parting, 3 W of the leads moved by over 1 Å (up to 4.3), and the work includes whatever that rebuilding gains. A small or negative work, as in r²SCAN, PBEsol and RPBE, is unsure, since these methods have no long-range dispersion and only r²SCAN relaxed the gap. A negative one can mean that the rearranged halves lie lower, or that the faces repel at that gap in that method.", "r²SCAN": 0.11, "PBEsol": 0.0, "RPBE": -0.01}], "agreement": {"margin": 0.05, "all methods": {"on_each_member's_sign": {"agree": 0, "disagree": 0, "too_close_to_tell": 2}, "on_each_pair's_order": {"agree": 0, "disagree": 0, "too_close_to_tell": 1}}, "PBEsol against r²SCAN": {"on_each_member's_sign": {"agree": 1, "disagree": 0, "too_close_to_tell": 1}, "on_each_pair's_order": {"agree": 1, "disagree": 0}, "mean_difference": -0.18, "mean_absolute_difference_as_percent_of_the_mean_size": 42.4, "mean_absolute_difference_in_changes_between_members_as_percent_of_their_mean_size": 22.2}, "RPBE against r²SCAN": {"on_each_member's_sign": {"agree": 0, "disagree": 0, "too_close_to_tell": 2}, "on_each_pair's_order": {"agree": 0, "disagree": 0, "too_close_to_tell": 1}, "mean_difference": -0.435, "mean_absolute_difference_as_percent_of_the_mean_size": 102.4, "mean_absolute_difference_in_changes_between_members_as_percent_of_their_mean_size": 100.0}}}]}